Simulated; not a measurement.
{"material": "AlN with Gd on 8.33% of the cation sites, stress-free", "wanted": "its permittivity, stiffness and piezoelectric constants", "series": ["AlN with 4 X on cation sites, in a cell of 48 formula units, stress-free: the element X changes", "AlN with n Gd on cation sites, in a cell of 48 formula units, stress-free: the number n changes", "Wurtzites with 4 Gd on cation sites, in a cell of 48 formula units, stress-free: the host changes"], "method": "Plane-wave PAW DFT in our DFT code, at 0 K, in a neutral periodic cell of 48 formula units, Al44Gd4N48, with a smooth cutoff centred at 570 eV (510 in HSE06). Structures were searched with the learned potential PET-MAD, and relaxed on the forces of r²SCAN+rVV10. The cations are in one fixed quasi-random arrangement. The cell's a and c are relaxed, and it keeps its hexagonal shape. The 4f shell of Gd is held in the core. Values in r²SCAN, PBEsol, LDA and HSE06 are each relaxed again in that functional, on its own lattice. Gaps are between the last filled and the first empty level on four k-points that include Γ, after a search for lower electronic states. Optical permittivities and Born charges are by perturbation theory, on k-points that our DFT code refines. The ions' harmonic response, the stiffness and the Berry phases are by finite differences on the k-point (¼, ¼, ¼), and in HSE06 on those four points.", "definitions": "Permittivities are relative and at fixed strain, stiffnesses are at fixed field, and piezoelectric constants are the proper ones. All are those of one domain, with no part from moving walls, hopping defects or a change of phase. Axis 3 is c, from a cation to the anion that it bonds along c, and the tensors are averaged about it. d33f = e33/C33 and e31f = e31 − e33·C13/C33 are a clamped film's, kt² = e33²/(e33² + ε₀·ε33·C33), and the sound speed is the longitudinal one at open circuit. The effective polar frequency is that at which one vibration with all the Born charges' strength would give the ions' part of the permittivity. The shifts are means along axis 3, for a field or a strain along it, and linearity is tested only there. Coordinations are Hoppe's effective ones.", "known_errors": ["Mean errors of r²SCAN+rVV10 against measurements at room temperature, with marks that were set beforehand: undoped wurtzites' stiffness, 5% on 15 values (mark 10%); undoped wurtzites' piezoelectric constants, 17% on 6 values (mark 20%); undoped wurtzites' static permittivity, 8% on 5 values (mark 15%); AlScN's stiffness, 5% on 14 values (mark 10%) and 8% on 6 changes with doping (mark 50%); AlScN's piezoelectric constants e, 10% on 11 values (mark 20%) and 22% on 2 changes with doping (mark 50%); AlScN's piezoelectric constants d, 13% on 7 values (mark 30%); d33 in wurtzite alloys other than AlScN, 57% on 4 values (mark 30%), which misses; their gain in d33, 37% on 6 changes with doping (mark 50%); AlN alloys' coupling, 36% on 7 values (mark 30%) and 65% on 2 changes with doping (mark 50%), which misses; AlN alloys' sound speed, 6% on 5 values (mark 7%) and 20% on 3 changes with doping (mark 50%); AlN alloys' static permittivity, 19% on 8 values (mark 20%); wurtzites' optical permittivity, 12% on 11 values (mark 10%) and 37% on 5 changes with doping (mark 50%), which misses.", "For AlN and its alloys alone, the sizes were off by these amounts: static permittivity −35 to +15% (9 values); constants e −13 to +24% (14 values); constants d −22 to +28% (9 values); coupling −4 to +94% (7 values); stiffness −16 to +14% (19 values); optical permittivity −6 to −3% (3 values).", "Most alloys' measured values are films' or resonators', and laboratories differ by up to about half, so that error may not all be the method's. Strained films, GaN's piezoelectric constants and hosts other than AlN, GaN and ZnO weren't checked against measurements.", "Against denser k-meshes, in three alloys, the semilocal permittivities, stiffnesses and e33 moved by 0.2% at most, and the shears' e by under 2%.", "In 8 polar cells VASP, along our DFT code's patterns of shifts, differed on average by 12.6% in the ions' part of ε33, 1.2% in e33 and 0.3% in C33.", "In 12 nitride alloys, the standard deviation between two or three quasi-random arrangements was 0 to 8% in e33, 1 to 12% in d33f and 0 to 5% in ε33."], "phases": {"wurtzite": {"static_permittivity_33": {"r²SCAN+rVV10": 10.3, "r²SCAN": 10.33, "PBEsol": 11.0, "LDA": 10.73, "HSE06": 10.28}, "static_permittivity_11": {"r²SCAN+rVV10": 8.57, "r²SCAN": 8.59, "PBEsol": 9.09, "LDA": 8.9, "HSE06": 8.49}, "optical_permittivity_33": {"r²SCAN+rVV10": 4.69, "r²SCAN": 4.67, "PBEsol": 5.11, "LDA": 5.02, "HSE06": 4.57}, "optical_permittivity_11": {"r²SCAN+rVV10": 4.53, "r²SCAN": 4.51, "PBEsol": 4.92, "LDA": 4.84, "HSE06": 4.41}, "e33_C_per_m2": {"r²SCAN+rVV10": 1.61, "r²SCAN": 1.56, "PBEsol": 1.71, "LDA": 1.77, "HSE06": 1.64}, "e31_C_per_m2": {"r²SCAN+rVV10": -0.64, "r²SCAN": -0.61, "PBEsol": -0.67, "LDA": -0.7, "HSE06": -0.64}, "e15_C_per_m2": {"r²SCAN+rVV10": -0.35, "r²SCAN": -0.33, "PBEsol": -0.37, "LDA": -0.39, "HSE06": -0.34}, "d33_pm_per_V": {"r²SCAN+rVV10": 6.8, "r²SCAN": 6.5, "PBEsol": 8.1, "LDA": 8.1, "HSE06": 7.0}, "d31_pm_per_V": {"r²SCAN+rVV10": -2.9, "r²SCAN": -2.7, "PBEsol": -3.4, "LDA": -3.4, "HSE06": -2.9}, "d15_pm_per_V": {"r²SCAN+rVV10": -3.3, "r²SCAN": -3.1, "PBEsol": -3.7, "LDA": -3.8, "HSE06": -3.2}, "d33f_pm_per_V": {"r²SCAN+rVV10": 4.82, "r²SCAN": 4.68, "PBEsol": 5.56, "LDA": 5.51, "HSE06": 4.95}, "e31f_C_per_m2": {"r²SCAN+rVV10": -1.19, "r²SCAN": -1.14, "PBEsol": -1.3, "LDA": -1.36, "HSE06": -1.21}, "thickness_coupling_kt2_percent": {"r²SCAN+rVV10": 7.9, "r²SCAN": 7.4, "PBEsol": 8.9, "LDA": 9.3, "HSE06": 8.2}, "C33_GPa": {"r²SCAN+rVV10": 334, "r²SCAN": 334, "PBEsol": 307, "LDA": 321, "HSE06": 331}, "C11_GPa": {"r²SCAN+rVV10": 354, "r²SCAN": 353, "PBEsol": 331, "LDA": 346, "HSE06": 354}, "C12_GPa": {"r²SCAN+rVV10": 140, "r²SCAN": 137, "PBEsol": 135, "LDA": 143, "HSE06": 139}, "C13_GPa": {"r²SCAN+rVV10": 114, "r²SCAN": 112, "PBEsol": 114, "LDA": 120, "HSE06": 116}, "C44_GPa": {"r²SCAN+rVV10": 107, "r²SCAN": 107, "PBEsol": 98, "LDA": 101, "HSE06": 107}, "sound_speed_along_c_km_per_s": {"r²SCAN+rVV10": 9.61, "r²SCAN": 9.59, "PBEsol": 9.28, "LDA": 9.41, "HSE06": 9.57}, "gap_eV": {"r²SCAN+rVV10": 4.07, "r²SCAN": 4.08, "PBEsol": 3.39, "LDA": 3.61, "HSE06": 4.82}, "lattice_constants_A": {"r²SCAN+rVV10": [3.169, 5.035], "r²SCAN": [3.173, 5.043], "PBEsol": [3.176, 5.04], "LDA": [3.151, 4.999], "HSE06": [3.171, 5.03]}, "what_explains_them_in_r²SCAN+rVV10": {"c_over_a": 1.589, "mean_u": 0.3839, "least_and_most_buckling_of_a_column_A": [0.4, 0.65], "volume_per_cation_site_A3": 21.89, "density_g_per_cm3": 3.933, "by_element": {"Al": {"coordination": 4.0, "bond_A": 1.9, "bader_charge_e": 2.49, "born_charge_11_33_e": [2.56, 2.71], "shift_against_N_pm_per_MV_per_cm": 0.23, "shift_against_N_pm_per_percent_of_strain": 0.88}, "Gd": {"coordination": 4.1, "bond_A": 2.219, "bader_charge_e": 1.87, "born_charge_11_33_e": [3.18, 3.34], "shift_against_N_pm_per_MV_per_cm": 0.36, "shift_against_N_pm_per_percent_of_strain": 2.51}, "N": {"coordination": 3.8, "bond_A": 1.907, "bader_charge_e": -2.44, "born_charge_11_33_e": [-2.61, -2.76]}}, "largest_shear_stress_that_the_held_shape_leaves_GPa": 0.6, "effective_polar_frequency_11_33_per_cm": [632, 567], "ions'_part_of_the_permittivity_33": {"linear": 5.62, "between fields of ±1 MV/cm": 5.61}, "with_the_ions_clamped": {"e33_C_per_m2": -0.48, "C33_GPa": 438}, "ions'_part_of_e33_C_per_m2": {"linear": 2.09, "between strains of ±0.5%": 2.1}}}}, "changes": {"from": "AlN, stress-free", "the wurtzite phase's static permittivity along c": {"r²SCAN+rVV10": 1.15, "r²SCAN": 1.16, "PBEsol": 1.21, "LDA": 1.2, "HSE06": 1.13, "methods_agree_on_the_sign": "yes"}, "the wurtzite phase's e33, in C/m²": {"r²SCAN+rVV10": 0.1, "r²SCAN": 0.1, "PBEsol": 0.12, "LDA": 0.13, "HSE06": 0.11, "methods_agree_on_the_sign": "yes"}, "the wurtzite phase's d33 with its plane clamped, in pm/V": {"r²SCAN+rVV10": 0.9, "r²SCAN": 0.87, "PBEsol": 1.08, "LDA": 1.08, "HSE06": 0.93, "methods_agree_on_the_sign": "yes"}, "the wurtzite phase's thickness coupling kt², in %": {"r²SCAN+rVV10": 1.1, "r²SCAN": 1.0, "PBEsol": 1.3, "LDA": 1.4, "HSE06": 1.1, "methods_agree_on_the_sign": "yes"}, "the wurtzite phase's C33, in GPa": {"r²SCAN+rVV10": -50, "r²SCAN": -50, "PBEsol": -47, "LDA": -50, "HSE06": -50, "methods_agree_on_the_sign": "yes"}}, "r²SCAN+rVV10_structure_of_the_wurtzite_phase": {"cell_A": [[9.506, 0.0, 0.0], [0.0, 10.977, 0.0], [0.0, 0.0, 10.071]], "fractional_positions": {"Al": "0.9984 0.0028 0.0002; 0.1645 0.2507 0.9988; 0.0016 0.1670 0.2504; 0.1560 0.4147 0.2455; 0.9929 0.9991 0.5004; 0.1586 0.2524 0.4993; 0.9995 0.1670 0.7492; 0.1606 0.4185 0.7558; 0.9977 0.5011 0.9999; 0.1636 0.7496 0.0011; 0.0034 0.6679 0.2500; 0.1581 0.9160 0.2442; 0.9920 0.4977 0.5013; 0.1576 0.7549 0.5000; 0.0013 0.6652 0.7500; 0.1611 0.9158 0.7584; 0.3319 0.0004 0.0018; 0.5009 0.2459 0.0080; 0.3290 0.1735 0.2457; 0.5086 0.4065 0.2469; 0.5080 0.2435 0.4926; 0.3303 0.1595 0.7555; 0.3303 0.5025 0.0111; 0.4951 0.7532 0.9935; 0.3276 0.6811 0.2473; 0.5020 0.9210 0.2428; 0.5068 0.7546 0.5088; 0.3258 0.6725 0.7545; 0.5012 0.9171 0.7577; 0.6693 0.0008 0.9990; 0.8341 0.2490 0.9996; 0.6714 0.1627 0.2494; 0.8373 0.4096 0.2512; 0.6761 0.9958 0.4989; 0.8335 0.2480 0.4991; 0.6685 0.1573 0.7475; 0.8398 0.4151 0.7518; 0.6704 0.4955 0.0031; 0.8402 0.7541 0.9956; 0.8402 0.9215 0.2492; 0.6802 0.4979 0.5057; 0.8365 0.7505 0.5081; 0.6728 0.6700 0.7514; 0.8364 0.9174 0.7511", "Gd": "0.3339 0.9996 0.4922; 0.4994 0.4090 0.7502; 0.3299 0.5032 0.4792; 0.6659 0.6708 0.2470", "N": "0.0001 0.0063 0.1877; 0.1632 0.2516 0.1860; 0.9981 0.1629 0.4419; 0.1349 0.4066 0.4297; 0.0003 0.0017 0.6916; 0.1677 0.2508 0.6928; 0.9998 0.1675 0.9384; 0.1654 0.4177 0.9471; 0.9955 0.5026 0.1883; 0.1624 0.7506 0.1879; 0.9976 0.6627 0.4424; 0.1379 0.9095 0.4297; 0.9997 0.4991 0.6918; 0.1620 0.7545 0.6914; 0.0011 0.6653 0.9383; 0.1634 0.9165 0.9480; 0.3294 0.0041 0.1988; 0.5025 0.2416 0.1939; 0.3298 0.1953 0.4301; 0.5306 0.4056 0.4405; 0.3289 0.9936 0.7155; 0.4982 0.2167 0.6781; 0.3330 0.1685 0.9454; 0.4964 0.4156 0.9705; 0.3327 0.5030 0.2087; 0.4764 0.7650 0.1756; 0.3340 0.7023 0.4348; 0.5298 0.9065 0.4285; 0.3103 0.5125 0.7001; 0.4988 0.7508 0.7000; 0.3296 0.6671 0.9436; 0.5017 0.9205 0.9445; 0.6713 0.9994 0.1871; 0.8366 0.2459 0.1902; 0.6729 0.1594 0.4384; 0.8348 0.4126 0.4406; 0.6695 0.9930 0.6905; 0.8315 0.2486 0.6904; 0.6665 0.1674 0.9391; 0.8350 0.4141 0.9403; 0.6731 0.4780 0.1866; 0.8584 0.7641 0.1813; 0.6694 0.6647 0.4688; 0.8354 0.9129 0.4405; 0.6901 0.5087 0.6924; 0.8389 0.7533 0.6971; 0.6680 0.6668 0.9485; 0.8346 0.9197 0.9387"}}, "run_times": ["one phase's search with PET-MAD, and its r²SCAN+rVV10 relaxations in our DFT code (96 atoms): 149 s on 4 vCPUs (AMD EPYC).", "one phase's search with PET-MAD, and its r²SCAN+rVV10 relaxations in our DFT code (96 atoms): 120 s on 8 vCPUs (AMD EPYC).", "r²SCAN+rVV10 relaxations and responses to fields and strains, for 1 phase, in our DFT code (96 atoms): 971 s on 8 vCPUs (AMD EPYC).", "the phases relaxed again in r²SCAN, in our DFT code, with steps from PET-MAD (96 atoms): 66 s on 4 vCPUs (AMD EPYC).", "r²SCAN relaxations and responses to fields and strains, for 1 phase, in our DFT code (96 atoms): 550 s on 8 vCPUs (AMD EPYC).", "the phases relaxed again in PBEsol, in our DFT code, with steps from PET-MAD (96 atoms): 29 s on 4 vCPUs (AMD EPYC).", "PBEsol relaxations and responses to fields and strains, for 1 phase, in our DFT code (96 atoms): 384 s on 8 vCPUs (AMD EPYC).", "the phases relaxed again in LDA, in our DFT code, with steps from PET-MAD (96 atoms): 40 s on 4 vCPUs (AMD EPYC).", "LDA relaxations and responses to fields and strains, for 1 phase, in our DFT code (96 atoms): 277 s on 8 vCPUs (AMD EPYC).", "HSE06 relaxations and responses to fields and strains, for 1 phase, in our DFT code (96 atoms): 117 s on one H100."]}